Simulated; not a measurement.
{"formula": "AcIO5", "space_group": "C2/c", "property": "electric field gradients and quadrupole couplings", "method": {"name": "r²SCAN", "program": "dft", "known_error": "In our tests on 74 crystals, 83 quadrupole couplings of various elements lay typically 10% from the measured ones, and within 25% four times in five, though small ones can be far off."}, "notes": ["The gradients are for atoms at rest. Vzz is the tensor's principal value of largest size. A coupling is the size of eQVzz/h, for the isotope's tabulated quadrupole moment Q (Stone, IAEA, INDC(NDS)-0833, 2021). A site's number counts its element's sites in the structure's order.", "Spin–orbit coupling is left out, which can move the gradients at and beside I. In our tests it moved some heavy elements' by next to nothing, and Bi's in Bi₂Se₃ by over half.", "We haven't compared a gradient at Ac with measurement, so the known error doesn't cover it.", "The remaining notes are on the crystal's structure and ground state.", "The gap in r²SCAN is typically 20 to 30% too narrow, by our tests."], "values": {"sites": {"Ac": {"Vzz_1e21_V_per_m2": -10.1, "asymmetry": 0.69}, "I": {"Vzz_1e21_V_per_m2": 28.3, "asymmetry": 0.57, "Vzz_axis": "towards a neighbouring O", "isotope": "127I", "quadrupole_coupling_size_MHz": 470, "highest_NQR_line_MHz": 133}, "O1": {"Vzz_1e21_V_per_m2": 17.2, "asymmetry": 0.52, "isotope": "17O", "quadrupole_coupling_size_MHz": 10.6, "highest_NQR_line_MHz": 3.04}, "O2": {"Vzz_1e21_V_per_m2": 15.0, "asymmetry": 0.29, "isotope": "17O", "quadrupole_coupling_size_MHz": 9.28, "highest_NQR_line_MHz": 2.74}, "O3": {"Vzz_1e21_V_per_m2": 17.4, "asymmetry": 0.15, "isotope": "17O", "quadrupole_coupling_size_MHz": 10.8, "highest_NQR_line_MHz": 3.22}}}, "structure": {"cell": {"a": 9.34, "b": 6.847, "c": 7.834, "beta": 114.96}, "sites": [["Ac", "4e", 0, 0.4607, 0.25], ["I", "4a", 0, 0, 0], ["O", "4e", 0, 0.0704, 0.25], ["O", "8f", 0.0087, 0.2701, 0.9713], ["O", "8f", 0.214, 0.012, 0.6094]], "relaxed_in": "r²SCAN", "starting_structure": "a calculated one from the Alexandria database"}, "ground_state": {"method": "r²SCAN", "program": "dft", "energy_above_hull_meV_per_atom": 48, "magnetic_order": "none"}, "notes_on_the_results": {"notes": ["By Löwdin's projections, I's p orbital along the axis of Vzz holds 0.84 electrons, and the two across it 0.80 each on average. These counts move charge from anions to cations, so they compare only between sites with like neighbours, and to about 0.03 electron. In our tests an imbalance of under 0.2 electron followed the gradient poorly."]}, "run_times": {"this_property": ["r²SCAN single point with electric field gradients (14 atoms, 192 k-points): 17 s on 16 vCPUs (Intel Xeon).", "r²SCAN single point (14 atoms, 192 k-points): 14 s on 16 vCPUs (AMD EPYC).", "Together these used 8.3 vCPU-minutes."]}}